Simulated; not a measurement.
{"formula": "Ti2Te2O5F5", "space_group": "P2_1/m", "property": "band gap", "method": {"name": "HSE06, without phonons or spin–orbit coupling, but for the values that name the coupling", "program": "dft", "known_error": "In our tests on seven magnetic oxides of Ti or V, HSE06's gap was 0.9 to 2.2 eV wider than the measured one."}, "notes": ["The least direct gap is taken within one spin.", "HSE06 can hold up moments and open a false gap in a compound that is really a metal, as many with one d electron or a mixed valence are.", "That is with the moments along c, and is only an estimate, since a magnet's band edges may be other states in the two methods.", "Coordinates of k are in the reciprocal axes of the conventional cell.", "The remaining notes are on the crystal's structure and ground state.", "r²SCAN+U+rVV10 can choose the wrong magnetic order, or give one to a crystal that really has none.", "A U can give moments to a compound with one d electron that really has none, as it does the metal SrVO₃, and VO₂, whose ions really pair.", "With a U, an order of the d orbitals can distort a crystal far more than it really does."], "caution": "The crystal's structure or ground state is in some doubt; see the notes after the results.", "values": {"band_gap_eV": 1.96, "gap_type": "indirect", "valence_top_at": "zone-boundary point k = (0.5, 0.5, −0.5)", "conduction_bottom_at": "zone-boundary point k = (0, 0, 0.5)", "least_direct_gap_eV": 2.07, "least_direct_gap_at": "zone-boundary point k = (0.5, 0.5, −0.5)", "band_gap_with_spin_orbit_eV": 1.95, "sizes_of_the_largest_moments_within_atomic_spheres_μB": {"Ti": 0.66}}, "structure": {"cell": {"a": 6.646, "b": 15.861, "c": 7.429, "beta": 91.97}, "sites": [["Ti", "4f", 0.2469, 0.1301, 0.4892], ["Ti", "4f", 0.2504, 0.1288, 0.9917], ["Te", "4f", 0.2255, 0.6342, 0.273], ["Te", "4f", 0.2725, 0.6326, 0.7439], ["O", "2e", 0.6919, 0.25, 0.7442], ["O", "2e", 0.7868, 0.25, 0.2304], ["O", "4f", 0.0178, 0.6433, 0.0913], ["O", "4f", 0.0534, 0.6459, 0.4669], ["O", "4f", 0.4502, 0.6368, 0.5547], ["O", "4f", 0.4747, 0.6324, 0.9304], ["F", "2e", 0.2727, 0.25, 0.5485], ["F", "2e", 0.2848, 0.25, 0.939], ["F", "4f", 0.1712, 0.1592, 0.2302], ["F", "4f", 0.2227, 0.016, 0.4443], ["F", "4f", 0.223, 0.0176, 0.04], ["F", "4f", 0.3293, 0.1036, 0.7503]], "relaxed_in": "r²SCAN+U+rVV10 (U = 1.4 eV on Ti)", "starting_structure": "a calculated one from the Materials Project"}, "ground_state": {"method": "r²SCAN+U+rVV10", "program": "dft", "energy_above_hull_meV_per_atom": 50, "band_gap_eV": 1.04, "band_gap_with_spin_orbit_eV": 1.03, "magnetic_order": "ferromagnetic", "kind_of_order_is_decided_in_this_method": false}, "notes_on_the_results": {"notes": ["Both edges belong to the majority spin.", "The gap with spin–orbit coupling is HSE06's, less the 0.01 eV that the coupling takes from the gap in r²SCAN+U+rVV10 on this structure.", "The remaining notes are on the crystal's structure and ground state.", "The crystal's relaxation began in space group Pnma with 56 atoms in the primitive cell, and didn't keep that symmetry.", "The magnetic order is undecided, since the lowest states are too close to rank with confidence.", "The gap depends on the order: in r²SCAN+U+rVV10 and on the same k-points, another state, with opposed spins and no net moment, has a gap that is 0.08 eV wider."]}, "run_times": {"this_property": ["HSE06 single point with band energies (56 atoms, 8 k-points, bands at 5 k-points, spin-polarised): 67 s on 32 vCPUs (AMD EPYC)."]}}